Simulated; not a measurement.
{"property": "capture of carriers at a defect's level", "host": "α-quartz SiO₂", "formula": "SiO2", "space_group": "P3_221", "defect": "B on a site of Si next to an interstitial Li", "symbol": "B_Si–Li_i", "level": "(-1/-2)", "method": "Every value is calculated by DFT, and not measured, in our plane-wave PAW DFT code. Each is under its method's name: the screened hybrid HSE06; DD-r²SCAN, which is r²SCAN with a share of 1/ε∞ = 0.417 of unscreened exact exchange; the middle-range hybrid HISS; or plain r²SCAN, whose gap is too narrow. The cell has 144 sites, on r²SCAN's lattice, with one mean-value k-point and smooth cutoffs centred on 510 eV (HSE06 and HISS) and 540 eV (DD-r²SCAN and r²SCAN). Each charge's start came from a search of many sites, shapes and spins in r²SCAN and HSE06, on an earlier build, or from further HSE06 relaxations that bettered it. HSE06 relaxed those starts. To find two states that a downhill path joins, one charge's structure is then given the other charge and relaxed. Each method relaxed both states at those spins, and followed each along the line through the minima, with closed shells kept unpolarised. Lower electronic states were searched for at both minima's structures, and not at the other points. The points take a looser SCF tolerance than the default, which moved a test's energy by under 0.2 meV. Where the carrier leaves its orbital on the defect, the difference of the two curves is extended as a straight line. Levels have Kumagai and Oba's correction (Phys. Rev. B 89, 195205), and count from that method's own band edges. The ions beyond the cell are added, as a second vibration that a point charge displaces, to the relaxation energies, Huang–Rhys factors, light, barriers and cross-sections. Cross-sections follow Alkauskas, Yan and Van de Walle (Phys. Rev. B 90, 075202), on each method's anharmonic curves. All take HSE06's electron–phonon coupling with the bands within 26 meV of the edge, uncorrected for the cell's charge, and a point charge's Sommerfeld factor at HSE06's harmonic mean mass. That analysis is by our own code. There is no spin–orbit coupling, dispersion term, vibrational entropy or narrowing of the gap by vibrations.", "lab_check": {"result": "This kind missed most of the marks that were set before it was compared with measurements. Only its levels passed. The figures are HSE06's, mostly for Si, Ge and GaN, and no gate oxide or silicon nitride was checked.", "levels": "Passed in HSE06 and DD-r²SCAN, and missed in the other two. 55 of 57 were found, and missed by 0.13 eV on average (10% of the gap), and by up to 0.67. DD-r²SCAN's missed by 0.13, HISS's by 0.18 and r²SCAN's by 0.28. Differences within a host missed by 0.14 eV, which is 90% of their mean size, though those over 0.2 eV had the right sign in 93% of pairs. The only three in oxides (Ga₂O₃ and ZnO) were all about 0.4 eV too shallow (34 to 71% of their depth). HSE06's gaps of GaN and AlN are 8% too narrow, and the other hybrids' 5 to 16% too wide. Oxides' gaps may be further off.", "relaxation_energies": "Missed. 20 were too large by 0.17 eV on average (53% of the measured mean), as an offset and not a factor, and the other hybrids' were larger still. In GaN about 0.07 eV of that comes from how the measured ones are defined. Changes within a host were good to 28%, and those over 0.1 eV had the right sign in 96% of pairs. Ten phonon energies were 37% too low, largely as they leave out the ions beyond the cell.", "light": "Missed. All 16 energies were too low, by 0.45 eV on average (17%; DD-r²SCAN's missed by 12% and HISS's by 11%) and by up to 1.3 in ZnO, though changes over 0.2 eV within a host all had the right sign. Ten widths in GaN were within 11% on average, but their order was unreliable.", "cross_sections": "Missed badly. 30 of 44 got a value. The 16 that release under three times their relaxation energy were off by a median factor of 10, and by up to 10⁵. The other 14 were off by a median factor of about 6,000, and by up to 10¹⁰ or more, nearly all too low, as were all 7 at attractive centres.", "barriers": "Missed. The cross-sections' own had a value for only 11, which missed by 0.02 eV on average, or as much as their size. Of the 16 classical barriers on the curves, 8 were under 0.1 eV, and the rest were 0.12 to 2.3 eV. So a high barrier or a small cross-section here doesn't show that the real capture is slow."}, "known_error": "A random sample, of 69 levels of 25 defects, was repeated in HSE06 in a cell about twice as large, at one k-point. In gaps over 2 eV the levels moved by 0.3% of the gap on average, the relaxation energies by 1.5% of their mean and the barriers by 5% of theirs. In narrower gaps those were 1.3%, 7% and 27%, the last mostly in a few cases. Cross-sections typically moved under twofold, but at worst by over 10⁵ (in Ge). By the later, fuller set of those repeats, about one in nine distances between the minima, and one in seven Huang–Rhys factors, moved by 10% or more. Searching 26 crossings in all coordinates changed their barriers by about 20% of their mean, and lowered 5 by over 0.1 eV. In a small cell, VASP's HSE06 repeated 172 sums of the two relaxation energies to 0.3% of their mean in the wider gaps, and to 0.5% in the narrower. In one more it ended in another electronic state, and was 55% higher. A barrier that rests on an extended curve is rough. Searching 61 defects again, with three times the random moves, found a lower state at 7 of their 183 stable charges (4%).", "definitions": "Q is the mass-weighted distance along the straight line from the higher charge's minimum (x = 0) to the lower's (x = 1). A charge's relaxation energy is its energy at the other's structure above its own minimum. Its phonon energy is from the cell's curvature along Q about that minimum, and its Huang–Rhys factor counts the phonons in its relaxation. A barrier on the curves is the least classical energy at which the two states meet, with the carrier at its band's edge. Tunnelling or a crossing off the line can make a real activation energy far lower, and a repulsive centre's field adds to it. Marcus's is (released − λ)²/4λ, for the mean relaxation energy λ, where the two are within twofold. A capture is inverted if it releases more than the final charge's relaxation energy. Light's energies are vertical ones, between the level and that band's edge. They're given where they lie in the gap and both charges keep the carrier on the defect, and don't show that it glows. A width is at half height, for a Gaussian. It takes one vibration along the line for all those in the cell, and so is narrower than they would give wherever soft and stiff ones both take part. A cross-section is for direct capture by many phonons alone, into one final structure, and is the coefficient over √(3kT/m), with the density-of-states mass. It leaves out capture through excited or hydrogen-like states, other vibrations, Auger capture and light, so a real one can be far larger. The carrier is taken to be in its band, though many oxides trap holes by themselves. A host's atom between the sites, with an empty site beside it, has sometimes just swung aside by about 1 Å, with its bonds whole. A small v is a vacancy.", "notes_with_values_in_HSE06_unless_they_name_another_method": ["Some of these results are doubtful; see the notes after them."], "band_gap_eV": {"HSE06": 7.82, "DD-r²SCAN": 10.58, "HISS": 8.97, "r²SCAN": 6.61}, "level_above_valence_band_eV": {"HSE06": 5.19, "DD-r²SCAN": 7.22, "HISS": 6.03, "r²SCAN": 4.38}, "distance_between_the_minima_u½Å": {"HSE06": 7.99, "DD-r²SCAN": 9.08, "HISS": 8.63, "r²SCAN": 7.9}, "longest_move_of_an_atom_Å": {"HSE06": 0.73, "DD-r²SCAN": 0.77, "HISS": 0.76, "r²SCAN": 0.72}, "part_of_each_relaxation_energy_from_ions_beyond_the_cell_eV": 0.33, "states": [{"charge": -1, "net_spin_μB": 1, "structure_in_HSE06": "One Si lies between the sites, with 4 O at 1.59 to 1.66 Å. One B lies on a 4-fold site of Si, with 4 O at 1.45 to 1.50 Å. One Li lies between the sites, with 4 O at 1.82 to 2.07 Å. A 4-fold site of Si is empty, 1.19 Å from the Si, 4.92 Å from the B and 2.36 Å from the Li. Of the host's other atoms, these have drawn apart: Si–O from 1.61 to 2.50 Å.", "relaxation_energy_eV": {"HSE06": 2.37, "DD-r²SCAN": 2.82, "HISS": 2.69, "r²SCAN": 2.21}, "phonon_energy_meV": {"HSE06": 20, "DD-r²SCAN": 20, "HISS": 20, "r²SCAN": 20}, "Huang_Rhys_factor": {"HSE06": 110.0, "DD-r²SCAN": 130.0, "HISS": 120.0, "r²SCAN": 97.0}}, {"charge": -2, "net_spin_μB": 0, "structure_in_HSE06": "One O lies between the sites, with 2 Si at 1.60 to 1.75 Å. One B lies on a 4-fold site of Si, with 4 O at 1.45 to 1.50 Å. One Li lies between the sites, with 4 O at 1.83 to 2.02 Å. A 2-fold site of O is empty, 1.42 Å from the O and 5.42 Å from the Li. Of the host's other atoms, these have drawn together: Si–Si from 3.06 to 2.39 Å. Of the host's other atoms, these have drawn apart: Si–O from 1.62 to 2.61 Å.", "relaxation_energy_eV": {"HSE06": 2.99, "DD-r²SCAN": 3.04, "HISS": 3.16, "r²SCAN": 2.89}, "phonon_energy_meV": {"HSE06": 31, "DD-r²SCAN": 30, "HISS": 31, "r²SCAN": 32}, "Huang_Rhys_factor": {"HSE06": 87.0, "DD-r²SCAN": 92.0, "HISS": 93.0, "r²SCAN": 83.0}}], "electron_capture": {"reaction": "B_Si–Li_i(-1) + e⁻ → B_Si–Li_i(-2)", "centre": "repulsive", "energy_released_eV": {"HSE06": 2.63, "DD-r²SCAN": 3.36, "HISS": 2.94, "r²SCAN": 2.22}, "barrier_on_the_curves_eV": {"HSE06": 0.03, "DD-r²SCAN": 0.05, "HISS": 0.02}, "Marcus's_barrier_eV": {"HSE06": 0.0, "DD-r²SCAN": 0.02, "HISS": 0.0, "r²SCAN": 0.01}, "emitted_light_eV": {"DD-r²SCAN": 0.33}, "absorbed_light_that_frees_the_carrier_eV": {"HSE06": 5.0, "DD-r²SCAN": 6.18, "HISS": 5.63, "r²SCAN": 4.43}, "doubts_on_the_cross_section": "With the coupling at B_Si–Li_i(-1) instead, HSE06 gives 1.3e-19 cm². A point charge overstates the repulsion of so heavy or weakly screened a carrier.", "direct_multiphonon_cross_section_at_300_K_cm²": {"HSE06": 5.2e-18, "DD-r²SCAN": 6.4e-18, "HISS": 1.2e-17, "r²SCAN": 3.3e-19}, "its_range_among_the_hybrids_in_decades": 0.4, "in_HSE06": {"coupling_eV_per_u½Å": 0.061, "coupling_taken_at": "B_Si–Li_i(-2)", "Sommerfeld_factor_at_300_K": 3.5e-05, "coefficient_at_300_K_cm³_per_s": 8.7e-11, "cross_section_cm²": {"150 K": 2.2e-19, "450 K": 2.2e-17}, "its_activation_energy_near_300_K_eV": 0.1}}, "hole_capture": {"reaction": "B_Si–Li_i(-2) + h⁺ → B_Si–Li_i(-1)", "centre": "attractive", "energy_released_eV": {"HSE06": 5.19, "DD-r²SCAN": 7.22, "HISS": 6.03, "r²SCAN": 4.38}, "barrier_rests_on_an_extended_curve_in": "HSE06", "barrier_on_the_curves_eV": {"HSE06": "1.7 to over 2.5, by where the extension begins", "DD-r²SCAN": "not found, as too few points count", "HISS": "not found, as too few points count"}, "Marcus's_barrier_eV": {"HSE06": 0.59, "DD-r²SCAN": 1.57, "HISS": 0.82, "r²SCAN": 0.33}, "emitted_light_eV": {"HSE06": 2.82, "DD-r²SCAN": 4.4, "HISS": 3.34, "r²SCAN": 2.18}, "its_width_at_0_K_eV": {"HSE06": 0.61, "DD-r²SCAN": 0.63, "HISS": 0.63, "r²SCAN": 0.56}, "absorbed_light_that_frees_the_carrier_eV": {"DD-r²SCAN": 10.25}, "doubts_on_the_cross_section": "An attractive centre often captures much faster through its hydrogen-like states.", "direct_multiphonon_cross_section_at_300_K_cm²": {"r²SCAN": 4.9e-22}, "in_HSE06": {"coupling_eV_per_u½Å": 0.004, "coupling_taken_at": "B_Si–Li_i(-1)", "Sommerfeld_factor_at_300_K": 130.0}}, "agreement_between_methods": {"the_level_lies": {"in the gap's upper half": "HSE06, DD-r²SCAN, HISS and r²SCAN"}, "the_electron's_capture_is": {"not inverted": "HSE06, HISS and r²SCAN", "inverted": "DD-r²SCAN"}, "the_hole's_capture_is": {"inverted": "HSE06, DD-r²SCAN, HISS and r²SCAN"}, "range_of_λ_among_the_hybrids_as_percent_of_its_mean": 9}, "atoms_in_HSE06": {"orbital_that_takes_the_carrier": "By Löwdin's projections at x = 0.43 and one k-point, which can make like atoms differ, it has 50% on Si3 (mostly p), 11% on Si2 (mostly p), 10% on O9 (mostly p), 5% on O14 (mostly p) and 5% on O13 (mostly p), and 2% on the half of the atoms that is furthest from the defect.", "bonds_and_near_distances_that_change_most_Å_from_-1_to_-2": ["Si3–Si2 3.260 → 2.390", "O8–Li1 2.075 → 1.931", "Si2–O13 1.616 → 1.753", "O9–Si2 1.643 → 1.748", "Si2–O12 1.611 → 1.680", "O10–Si2 1.624 → 1.688"], "columns": "atom | place at x = 0, in Å from the defect's middle | move to x = 1, in Å | moments at x = 0 and 1, in μB | Bader charges likewise", "nearest_atoms": ["Si1 | 1.47 -1.76 0.71 | -0.30 -0.07 -0.14 | 0.01 0.00 | 3.34 3.33", "B1 | -1.70 2.77 -0.18 | -0.05 0.00 0.01 | 0.00 0.00 | 2.46 2.46", "Li1 | -0.47 0.52 -0.34 | 0.00 0.05 -0.02 | 0.00 0.00 | 0.90 0.90", "O1 | -2.63 3.17 -1.22 | -0.03 -0.02 -0.01 | 0.00 0.00 | -1.66 -1.66", "O2 | -1.60 3.77 0.85 | -0.10 0.01 0.01 | 0.00 0.00 | -1.66 -1.66", "O3 | -2.06 1.45 0.43 | -0.04 -0.01 0.00 | 0.00 0.00 | -1.66 -1.66", "O4 | -0.37 2.46 -0.81 | -0.02 0.02 0.05 | 0.00 0.00 | -1.66 -1.66", "O5 | 2.35 -1.86 -0.61 | -0.11 -0.09 -0.04 | 0.00 0.00 | -1.68 -1.68", "O6 | 0.39 -2.93 0.79 | -0.42 0.02 -0.32 | 0.00 0.00 | -1.67 -1.68", "O7 | -0.33 -1.03 -1.29 | 0.05 0.09 -0.11 | 0.00 0.00 | -1.64 -1.64", "O8 | 0.87 -0.27 1.03 | -0.06 0.03 -0.19 | 0.01 0.00 | -1.68 -1.69", "O9 | 2.54 -1.95 1.97 | -0.67 -0.27 -0.01 | 0.10 0.00 | -1.68 -1.68", "Si2 | 2.98 -1.18 3.35 | 0.12 -0.49 -0.29 | 0.04 0.00 | 3.34 3.05", "O10 | 2.61 0.36 2.99 | 0.24 -0.42 -0.37 | 0.00 0.00 | -1.67 -1.67", "Si3 | 4.38 -3.60 1.68 | -0.12 0.24 0.17 | 0.56 0.00 | 2.57 2.04", "O11 | 5.16 -2.88 0.45 | 0.03 0.06 0.16 | 0.06 0.00 | -1.68 -1.68", "O12 | 2.12 -1.75 4.58 | 0.07 -0.19 -0.14 | 0.00 0.00 | -1.68 -1.67", "O13 | 4.52 -1.22 3.85 | 0.02 -0.01 0.11 | 0.03 0.00 | -1.68 -1.67", "O14 | 5.50 -4.40 2.55 | -0.20 0.22 0.29 | 0.09 0.00 | -1.68 -1.69"]}, "curves_in_HSE06": {"columns": "x | Q in u½Å | the cell's energy in eV above its own minimum, of B_Si–Li_i(-1) | of B_Si–Li_i(-2). Brackets mark a point that the curve leaves out, as one charge's electrons are changing their state there or before it, and a dash one that wasn't obtained.", "points": ["-0.76 | -6.08 | 2.612 | 5.904", "-0.58 | -4.62 | 1.418 | 4.693", "-0.40 | -3.20 | 0.627 | 3.824", "-0.24 | -1.88 | 0.199 | 3.251", "0.00 | 0.00 | 0.000 | 2.654", "0.14 | 1.14 | 0.055 | 2.313", "0.29 | 2.28 | 0.195 | 1.916", "0.43 | 3.43 | 0.391 | 1.451", "0.57 | 4.57 | 0.641 | 0.951", "0.71 | 5.71 | 0.973 | 0.485", "0.86 | 6.85 | 1.426 | 0.137", "1.00 | 7.99 | 2.041 | 0.000", "1.15 | 9.18 | (2.865) | 0.186", "1.26 | 10.09 | (3.610) | 0.628", "1.38 | 11.03 | – | 1.430", "1.49 | 11.95 | – | 2.636"]}, "host_crystal": {"primitive_cell_Å": ["4.9192 0.0000 0.0000", "-2.4596 4.2602 0.0000", "0.0000 0.0000 5.4160"], "supercell_matrix": [[-2, 1, 0], [-2, -3, 0], [2, 1, 2]], "nearest_image_Å": 13, "means_over_directions_in_r²SCAN": {"optical_permittivity": 2.4, "static_permittivity": 4.5, "mean_longitudinal_optical_phonon_meV": 124}, "masses_of_one_band_and_valley_in_HSE06": {"electron": {"density_of_states": 0.49, "harmonic_mean": 0.49}, "hole": {"density_of_states": 4.2, "harmonic_mean": 3.0}}}, "notes_on_the_results": {"notes_with_values_in_HSE06_unless_they_name_another_method": ["This B_Si–Li_i(-1) lies 1.23 eV above the lowest that was found at that charge, and so is metastable. The level between the two charges' lowest states is at 6.42 eV from the valence band's edge.", "B_Si–Li_i(-1) is never the lowest charge (a negative U), by at least 0.98 eV: 0 and -2 are equal at 7.40 eV from the valence band's edge.", "In HSE06 the range of the hole's barrier includes an extension from a point at which two orbitals seem to mix, which tends to be too high.", "In HSE06, DD-r²SCAN, HISS and r²SCAN an atom moves by over 0.6 Å, so one straight vibration describes the change only roughly.", "In r²SCAN the carrier moves to other atoms on the way to the valence band, and the curves follow it. Its first orbital might give a lower barrier.", "A level that involves a strongly relaxed state can depend on the cell. "]}, "run_times": ["HSE06 relaxation and search for lower electronic states in our DFT code, 4 runs (145 atoms): 18 to 26 s each on one H100.", "HSE06 in our DFT code: both charges' relaxations, the points of both curves, and the searches for lower electronic states (145 atoms): 161 s on one H100.", "HSE06 relaxation of the perfect supercell, and band edges in the primitive cell, in our DFT code (144 atoms): 15 s on one H200.", "HSE06 electron–phonon couplings with the band edges in our DFT code (145 atoms): 107 s on one H100.", "DD-r²SCAN in our DFT code: both charges' relaxations, the points of both curves, and the searches for lower electronic states (145 atoms): 223 s on one H100.", "DD-r²SCAN relaxation of the perfect supercell, and band edges in the primitive cell, in our DFT code (144 atoms): 14 s on one H200.", "HISS in our DFT code: both charges' relaxations, the points of both curves, and the searches for lower electronic states (145 atoms): 224 s on one H100.", "HISS relaxation of the perfect supercell, and band edges in the primitive cell, in our DFT code (144 atoms): 24 s on one H200.", "r²SCAN in our DFT code: both charges' relaxations, the points of both curves, and the searches for lower electronic states (145 atoms): 590 s on 32 vCPUs (Intel Xeon 6975P-C).", "r²SCAN relaxation of the perfect supercell, and band edges in the primitive cell, in our DFT code (144 atoms): 10 s on 32 vCPUs (AMD EPYC)."]}